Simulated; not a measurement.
{"formula": "Ga3AlO6", "space_group": "R-3", "property": "vacancy", "of": {"defect": "Al vacancy", "charge": 0}, "method": {"name": "r²SCAN supercell, relaxed in a fixed cell", "program": "dft", "known_error": "In 25 pure metals the vacancy's energy was 0.3 eV from the measured one on average and up to 1.1 eV off, and five vacancies other than O's in compounds with a gap were 0.2 to 1.1 eV too low; no alloy or metallic compound was checked, and of magnetic compounds only two oxides, whose O vacancies were 0.3 and 0.9 eV too high."}, "notes": ["It is in a supercell of 140 atoms that repeats every 11.7 Å.", "In the compound the chemical potential of Al is at most its element's, and wherever it is lower, the vacancy costs less by as much.", "Only the neutral defect was calculated, though in a crystal with a gap a charged one may cost less.", "The remaining notes are on the crystal's structure and ground state.", "The gap in r²SCAN is typically 20 to 30% too narrow, by our tests."], "values": {"formation_energy_with_its_atom_put_in_its_element_eV": 12.91, "the_same_with_no_atom_moved_eV": 14.35, "element_as": "fcc Al (space group Fm-3m)", "change_of_net_moment_muB": 1.0}, "structure": {"cell": {"a": 4.929, "c": 26.675}, "sites": [["Ga", "6c", 0, 0, 0.0737], ["Ga", "6c", 0, 0, 0.1784], ["Ga", "6c", 0, 0, 0.3213], ["Al", "6c", 0, 0, 0.4258], ["O", "18f", 0.001, 0.2994, 0.3759], ["O", "18f", 0.0109, 0.6955, 0.1246]], "relaxed_in": "r²SCAN", "starting_structure": "an ordered model of a disordered alloy, made by putting other elements into a structure from the Materials Project or the Crystallography Open Database and relaxing it with the learned potential PET-OMat"}, "ground_state": {"method": "r²SCAN", "program": "dft", "energy_above_hull_meV_per_atom": 21, "magnetic_order": "none"}, "notes_on_the_results": {"notes": ["Relaxing moves the nearest atoms: 6 O by between 1.09 Å inwards and 0.25 Å outwards. That counts only the distance from the site, and the whole move is up to 1.60 Å. The distances that shorten by 0.4 Å or more, to under 3.6 Å, are 1 O–O from 2.88 to 1.35 Å, 1 Ga–O from 3.29 to 2.71 Å, 1 Ga–O from 4.53 to 2.95 Å, 1 Ga–O from 4.00 to 3.21 Å, 2 Ga–O from 4.52 to 3.34 Å, 1 O–O from 2.88 to 2.40 Å and 3 more, which may include new bonds.", "The crystal's gap in r²SCAN is 4.21 eV, and the vacancy leaves 6.0 electrons in it, about 0.5 eV above the valence band (from 0.3 to 0.9 eV in this cell), and 1.0 electrons in it, about 1.3 eV above the valence band, and 1.0 empty states in it, about 2.9 eV above the valence band. Further filled levels lie up to about 0.2 eV above the valence band.", "A learned potential (PET-OMat) gave DFT its first guess. It also pushed the atoms around this vacancy to look for other minima, and the lowest that it reached in that way led DFT to a higher form. Four further starting structures for DFT had a new bond between two of the vacancy's anions. One of those gave the lowest form. Also relaxed: the same site from its first guess, 0.03 eV higher (its largest move is O's 0.28 Å); the same site from a starting structure with bonded anions, 0.10 eV higher (its largest move is O's 0.86 Å, its shortest new contact is O–O at 1.48 Å and its highest filled level lies about 0.6 eV above the valence band); the same site from a pushed guess, 0.35 eV higher (its largest move is Al's 1.97 Å and its shortest new contact is Al–O at 1.93 Å); the same site from a starting structure with bonded anions, 0.86 eV higher; the same site from a starting structure with bonded anions, 1.37 eV higher."]}, "run_times": {"this_property": ["The learned potential PET-OMat, relaxations of a supercell with a vacancy (139 atoms, 1 defect position): 62 s on 16 vCPUs (Intel Xeon).", "r²SCAN relaxation in a fixed cell, 13 runs (9 k-points): from 58 s (139 atoms, 5 steps) to 7.4 min (139 atoms, spin-polarised, 12 steps) on 16 vCPUs (AMD EPYC), summing to 42 min.", "r²SCAN single point, 21 runs (139 atoms, spin-polarised): from 64 s to 4.0 min (both of those: 9 k-points) on 16 vCPUs, summing to 49 min.", "r²SCAN single point, 2 runs (20 atoms): 6 s (63 k-points) and 8 s (112 k-points) on 4 vCPUs (AMD EPYC).", "Together these used 25 vCPU-hours.", "Its runs, timed or not, include those on the perfect crystal, but not any shared ones behind its element's energy."]}}